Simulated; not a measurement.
{"formula": "KInSe2", "space_group": "C2/c", "property": "the gap in a hybrid whose exact exchange follows the crystal's screening at every distance", "method": {"name": "a range-separated dielectric-dependent hybrid, starting from the crystal as relaxed in r²SCAN+rVV10", "program": "dft", "run_in": "DD-RSH-CAM with spin–orbit coupling", "in_general": "DD-RSH-CAM (Chen et al., 2018, Phys. Rev. Materials 2, 073803) has full exact exchange at short range, and at long range a share 1/ε∞, by r²SCAN. Elements beyond Ni bring spin–orbit coupling, except beside some lanthanides. Zero-point motion is omitted. On 37 semiconductors without O or Cu, at measured cells, its mean error was 0.16 eV, and plain HSE06's 0.22. Many oxides' gaps are 0.5 to 1 eV too wide. The DFT code gives the permittivity, the screening and the levels. Our own scripts fit the range, and find the band edges, taking levels between the k-mesh's points from a like hybrid of shorter range."}, "structure": {"cell": {"a": 11.438, "b": 11.441, "c": 15.463, "beta": 98.7}, "sites": [["K", "8f", 0.0174, 0.1684, 0.3853], ["K", "8f", 0.232, 0.416, 0.1218], ["In", "8f", 0.1019, 0.1977, 0.6515], ["In", "8f", 0.146, 0.4461, 0.8425], ["Se", "4e", 0, 0.4131, 0.25], ["Se", "4e", 0, 0.9402, 0.25], ["Se", "8f", 0.0587, 0.3107, 0.9495], ["Se", "8f", 0.1989, 0.0599, 0.5505], ["Se", "8f", 0.238, 0.1737, 0.2596]], "relaxed_in": "r²SCAN+rVV10", "starting_structure": "a measured one from the Crystallography Open Database"}, "values": {"band_gap_by_DD-RSH-CAM_in_eV": 3.22, "excess_of_the_least_direct_gap_over_the_band_gap_by_DD-RSH-CAM_in_eV": 0, "electronic_permittivity_by_r²SCAN": 4.68, "inverse_range_of_the_screening_in_Å⁻¹": 1.14}, "notes_on_the_results": {"notes": ["The DFT code calculated the crystal as relaxed in r²SCAN+rVV10, with no atom moved, and made its orbitals self-consistent in the dielectric-dependent hybrid DD-RSH-CAM. Here its share of exact exchange falls from 100% at short range to 21.4% at long range, and the rest is PBE's. The share is half way down when two electrons are 0.42 Å apart.", "The share at long range is the inverse of the electronic permittivity, which by perturbation theory in r²SCAN is 4.68, the mean of the principal values 4.28, 4.88 and 4.89.", "The inverse range, μ = 1.14 Å⁻¹, is fitted to the screening, as calculated at 2290 wavevectors in the random-phase approximation on r²SCAN's bands.", "Band gap in DD-RSH-CAM, with spin–orbit coupling: 3.22 eV, direct, at Γ. Without the coupling the band gap is 3.34 eV. The change that the coupling makes was found on a coarser k-mesh."]}, "run_times": {"this_calculation": ["r²SCAN DFPT permittivity and Born charges with their ground state (32 atoms, 18 k-points, further k-points of its own for the field's response): 1.9 min on 16 vCPUs (AMD EPYC).", "RPA@r²SCAN dielectric matrix at one q-point with its ground state (32 atoms, 1 k-point, 4,172 empty bands, 100 eV screening cutoff): 3.5 min on 16 vCPUs (AMD EPYC).", "DD-RSH-CAM single point, 2 runs (32 atoms): 1.7 min (4 k-points) and 2.2 min (9 k-points) on 32 vCPUs (AMD EPYC).", "DD-RSH-CAM's screened stand-in single point with band energies, 2 runs (32 atoms): 3.7 min (4 k-points, bands at 3 k-points) and 6.0 min (9 k-points, bands at 5 k-points) on 32 vCPUs (AMD EPYC).", "r²SCAN+SOC single point with band energies (32 atoms, 9 k-points, with a search for the band edges over many further k-points): 35 s on 16 vCPUs (AMD EPYC).", "DD-RSH-CAM+SOC single point (32 atoms, 4 k-points): 21 min on 32 vCPUs (AMD EPYC).", "Together these used 20 vCPU-hours."]}}